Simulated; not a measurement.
{"formula": "C8H15AlN4O8P2", "space_group": "P-1", "property": "band gap under pressure", "method": {"name": "r²SCAN+rVV10, from cells of slightly less and more volume with the shape and atoms relaxed, at 0 K", "program": "dft", "known_error": "In our tests of r²SCAN on nine mostly stiff crystals without moments, the gap's dE/d ln V was on average 1.0 eV from the measured one and its dE/dP 7 meV per GPa, though a soft crystal's error per GPa can be many times that."}, "notes": ["Its molecules, chains or layers are only weakly bound to one another, so the modulus, and any slope per GPa, is rough.", "The remaining notes are on the crystal's structure and ground state.", "The gap in r²SCAN+rVV10 is typically 20 to 30% too narrow, by our tests."], "caution": "Some of these results are doubtful; see the notes after them.", "structure": {"cell": {"a": 8.422, "b": 9.465, "c": 9.988, "alpha": 109.28, "beta": 90.65, "gamma": 105.17}, "sites": [["Al", "2i", 0.2407, 0.4901, 0.4548], ["C", "2i", 0.0548, 0.9111, 0.7754], ["C", "2i", 0.1488, 0.8938, 0.8774], ["C", "2i", 0.1722, 0.1454, 0.933], ["C", "2i", 0.2174, 0.3152, 0.0085], ["C", "2i", 0.3193, 0.1327, 0.5659], ["C", "2i", 0.3289, 0.9936, 0.5712], ["C", "2i", 0.3871, 0.7399, 0.117], ["C", "2i", 0.5082, 0.8199, 0.2452], ["P", "2i", 0.0067, 0.3913, 0.6735], ["P", "2i", 0.4983, 0.3249, 0.2961], ["O", "2i", 0.0442, 0.7656, 0.3117], ["O", "2i", 0.0955, 0.3881, 0.5378], ["O", "2i", 0.1252, 0.5194, 0.8047], ["O", "2i", 0.1444, 0.5468, 0.3345], ["O", "2i", 0.3371, 0.3534, 0.3587], ["O", "2i", 0.3781, 0.6554, 0.5769], ["O", "2i", 0.4279, 0.5516, 0.7707], ["O", "2i", 0.4616, 0.1587, 0.1938], ["N", "2i", 0.0714, 0.068, 0.8123], ["N", "2i", 0.2204, 0.0409, 0.9743], ["N", "2i", 0.4216, 0.2469, 0.6808], ["N", "2i", 0.4358, 0.0261, 0.6892], ["H", "2i", 0.0179, 0.173, 0.3207], ["H", "2i", 0.0215, 0.1256, 0.7563], ["H", "2i", 0.1532, 0.3434, 0.1042], ["H", "2i", 0.1705, 0.7901, 0.8869], ["H", "2i", 0.1825, 0.3727, 0.9395], ["H", "2i", 0.249, 0.5328, 0.7933], ["H", "2i", 0.2501, 0.161, 0.4921], ["H", "2i", 0.2626, 0.7424, 0.1459], ["H", "2i", 0.2688, 0.8767, 0.5013], ["H", "2i", 0.3069, 0.0744, 0.063], ["H", "2i", 0.3498, 0.3607, 0.0436], ["H", "2i", 0.4178, 0.7963, 0.0375], ["H", "2i", 0.3875, 0.6188, 0.0695], ["H", "2i", 0.4354, 0.3662, 0.7107], ["H", "2i", 0.4709, 0.9466, 0.7266]], "relaxed_in": "r²SCAN+rVV10", "starting_structure": "a measured one from the Crystallography Open Database"}, "values": {"gap_slope_with_pressure_meV_per_GPa": -21.4, "gap_slope_with_log_volume_eV": 0.44, "least_direct_gap_slope_with_log_volume_eV": 0.42, "hydrostatic_bulk_modulus_GPa": 20.6}, "ground_state": {"method": "r²SCAN+rVV10", "program": "dft", "energy_above_hull_meV_per_atom": 117, "band_gap_eV": 4.85, "magnetic_order": "none"}, "notes_on_the_results": {"notes": ["With 2% less and more volume (steps of 0.02 in ln V), and the shape and atoms relaxed, the pressure changes by +0.44 and −0.38 GPa, which is a bulk modulus of 20.6 GPa. Each 1% of volume changes a by 0.23%, b by 0.18% and c by 0.59%, and the angles too.", "The r²SCAN+rVV10 gap changes by −9 meV when squeezed and by +9 meV when stretched, so dE/d ln V is 0.44 eV and dE/dP is −21.4 meV per GPa.", "The gap stays direct, so the least direct gap has nearly the same slope.", "A slope of under 1 eV in the volume is within the method's error, so even its sign is unsure."]}, "run_times": {"this_property": ["r²SCAN+rVV10 relaxation in a fixed cell, 11 runs (76 atoms, 60 k-points): from 32 s (1 step) to 4.0 min (5 steps) on 16 vCPUs, summing to 22 min.", "r²SCAN+rVV10 single point with band energies, 3 runs (76 atoms, 18 k-points, bands at 66 k-points): 38 to 42 s each on 16 vCPUs (AMD EPYC), summing to 2.0 min.", "Together these used 6.5 vCPU-hours."]}}